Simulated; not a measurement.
{"property": "XPS core-level shifts at a defect", "host": "α-quartz SiO₂", "formula": "SiO2", "space_group": "P3_221", "defect": "As on a site of Si", "symbol": "As_Si(+1)", "charge": 1, "series": ["Core-level shifts of the host's atoms around a guest on a site of Si in α-quartz SiO₂"], "method": "Every value is calculated by DFT, and not measured, in the plane-wave PAW program VASP 6.6.1. The cell has 144 sites, on a lattice from r²SCAN in our DFT code, with one mean-value k-point, a cutoff of 410 eV and the PAW files As_GW, O and Si_GW. The start is the lowest state of this charge in an earlier search of many sites, shapes and spins, in r²SCAN and HSE06. Its relaxation is in the meta-GGA r²SCAN, as a closed shell. That state's bonds, charges and core levels are used to choose at most three atoms, within 5.5 Å of the defect. On that structure, r²SCAN, the screened hybrid HSE06 and the GGA PBEsol give each one's binding energy as the difference of two total energies (ΔSCF), without and with a whole core hole. Its electron leaves the cell, the valence electrons relax, and the atoms and the other core electrons are held. The hole has no spin, and there is no spin–orbit coupling. Such an energy holds a constant of the PAW file, so only its shift is given, from a reference in the same supercell. Our own code aligns each cell with the perfect one by its far atoms' core levels, and takes out the potential of a charged defect's images, as Kumagai and Oba's point charges (Phys. Rev. B 89, 195205) in the crystal's calculated static permittivity. Bader charges are from critic2, with the smooth valence density summed in the whole density's basins, so they can differ from all-electron ones. The warm-ups start from neutral atoms' density, which in a charged cell draws a harmless warning from VASP's mixer (BRMIX).", "definitions": "A positive shift is to a higher binding energy. It's that between two peaks of one sample, with one Fermi level, in the limit of few defects. A defect that moves the Fermi level also moves all the peaks together, which isn't counted. A charged defect's own potential is counted, with no screening by free carriers or by a nearby defect of the other sign. The initial-state part is from the Kohn–Sham core level in the ground state, and the screening part is the rest, which is negative where the electrons screen the hole better than at the reference. The final state is the one that an SCF with a closed shell reached, and there are no satellites, widths or intensities. Few atoms lie beside a dilute defect, so a shift doesn't show that its peak could be seen. A small v is a vacancy.", "lab_check": "This method missed its lab check, whose mark was a mean miss of 25%. On 36 shifts of a host's atom with one or two known bonds changed, r²SCAN's mean miss was 0.63 eV, or 56% of the measured shifts' mean size (59% in HSE06 and 52% in PBEsol). Of the 34 that were measured at 0.3 eV or more, it gave 33 the right sign and 1 almost no shift, but it gave the smaller shift of Si–H in silicon the wrong sign. All are lines of O, C, Si, Ge or As, so no metal's line was checked, and none was measured at a lone defect in a bulk crystal. They are of the same bond at a surface, at an interface or in a film, where its strain, screening and charge differ. Our shift was too large in 13 of the 14 where our defect was charged (mostly O–H), and too small in 15 of the 22 where it was neutral. On 6 shifts between two forms of a guest, mostly in heavily doped or implanted samples, r²SCAN's mean miss was 2.55 eV (89%), with every sign right. Most of that miss is from two shifts in SiO₂ between forms of opposite charge, which it made about 2.5 times too large.", "known_error": "In our tests in r²SCAN, a cell about twice as large moved 35 shifts at 16 charged defects by a mean 0.02 eV (1.5% of their mean size) and at most 0.08, and 12 shifts at 6 neutral ones by a mean 0.04 eV (6%) and at most 0.15, at a deep defect in silicon. A cutoff of 600 eV with harder PAW files for the light elements moved 20 shifts by a mean 0.01 eV (0.7%). Like atoms' core levels in the perfect cells differ by up to 0.04 eV, and mostly by under 0.01, so a shift of under 0.1 eV means little. Searching 61 defects again, with three times the random moves, found a lower state at 7 of their 183 stable charges (4%).", "notes": ["As's own line isn't given, as this defect is the reference for As's other forms in this crystal.", "In our tests on a few gas molecules, the frozen core of this PAW file for Si made Si 2p shifts about 10% larger than all-electron ΔSCF's in PySCF with bonds to F or Cl, and about 20% with bonds to O.", "In the lab check, r²SCAN gave this defect's As with 4 O at 1.68 Å a 3d shift of +9.10 eV from As_O(-1)'s line."], "lines": [{"line": "O 1s", "atom": "O3", "which": "the O whose bonds the defect changes most, or one of several such, which is on or near a site of its own, 1.7 Å from the nearest part of the defect", "neighbours_in_r²SCAN": "1 As at 1.68 Å and 1 Si at 1.68 Å", "Bader_charge_in_r²SCAN_e": -1.32, "against": "the line of O in the perfect crystal", "shift_eV": {"r²SCAN": 2.04, "HSE06": 2.1, "PBEsol": 1.96}, "agreement_between_methods": "The three methods agree on the sign. They span 0.14 eV, or 7% of their mean size.", "parts_in_r²SCAN_eV": {"initial_state": 2.52, "screening": -0.48}, "alignment_and_images_included_in_r²SCAN_eV": 0.73, "reference_sites_in_r²SCAN": [{"neighbours": "2 Si at 1.61 to 1.62 Å", "Bader_charge_e": -1.62}]}, {"line": "Si 2p", "atom": "Si7", "which": "of the Si at and around the defect, the one with the largest initial-state shift, which is on or near a site of its own, 3.1 Å from the nearest part of the defect", "neighbours_in_r²SCAN": "4 O at 1.60 to 1.68 Å", "Bader_charge_in_r²SCAN_e": 3.23, "against": "the line of Si in the perfect crystal", "shift_eV": {"r²SCAN": 1.2, "HSE06": 1.21, "PBEsol": 1.17}, "agreement_between_methods": "The three methods agree on the sign. They span 0.04 eV, or 3% of their mean size.", "parts_in_r²SCAN_eV": {"initial_state": 1.26, "screening": -0.06}, "alignment_and_images_included_in_r²SCAN_eV": 0.71, "reference_sites_in_r²SCAN": [{"neighbours": "4 O at 1.61 to 1.62 Å", "Bader_charge_e": 3.23}]}], "structure_in_r²SCAN": {"shape": "One As lies on a 4-fold site of Si, with 4 O at 1.68 Å.", "largest_force_eV_per_Å": 0.02, "triplet_above_the_closed_shell_at_this_structure_and_k_point_eV": 5.61, "nearest_and_most_shifted_atoms": {"columns": "atom, x, y and z (Å from the defect's middle), Bader charge (e), and initial-state shift (eV; O 1s and Si 2p) from its own site in the perfect crystal, or for one of the defect's own atoms from its reference", "rows": ["As1 0.000 0.000 0.000 +2.83 –", "O2 -0.530 1.471 -0.604 -1.32 +2.54", "O3 1.540 0.280 0.601 -1.32 +2.52", "O4 -0.976 -0.569 1.247 -1.32 +2.56", "O5 -0.005 -1.138 -1.240 -1.32 +2.55", "Si6 -2.513 -0.260 1.837 +3.23 +1.26", "Si7 1.033 -2.312 -1.833 +3.23 +1.26", "Si8 2.515 -0.284 1.848 +3.23 +1.26", "Si9 -1.512 2.034 -1.847 +3.23 +1.26", "O10 1.881 -1.637 2.417 -1.61 +1.00", "O11 -3.419 0.221 0.600 -1.61 +1.02", "O12 -2.373 0.809 -2.411 -1.61 +1.01", "O13 1.907 -2.852 -0.598 -1.61 +1.01", "O14 -0.516 2.596 2.421 -1.61 +0.74", "O15 2.512 0.852 -2.421 -1.62 +0.74", "O16 1.951 -1.639 -2.959 -1.61 +0.93"]}, "primitive_cell_Å": ["4.9192 0.0000 0.0000", "-2.4596 4.2602 0.0000", "0.0000 0.0000 5.4160"], "supercell_matrix": [[-2, 1, 0], [-2, -3, 0], [2, 1, 2]], "nearest_image_Å": 13}, "run_times": ["r²SCAN relaxation in VASP, with core levels, a triplet's single point and Bader charges (144 atoms): 1,133 s on 16 vCPUs (AMD EPYC).", "r²SCAN relaxation of the perfect cell in VASP, with core levels and Bader charges (144 atoms): 271 s on 16 vCPUs (Intel Xeon).", "r²SCAN single point in VASP, and its Bader charges in critic2, 2 runs (144 atoms): 191 to 231 s each on 16 vCPUs (AMD EPYC, Intel Xeon).", "r²SCAN single points without a core hole and with each, in VASP, from a semilocal warm-up, 3 runs (144 atoms): 248 to 410 s each on 16 vCPUs (AMD EPYC, Intel Xeon).", "HSE06 single point without a core hole, in VASP, from a semilocal warm-up, 2 runs (144 atoms): 596 to 608 s each on 16 vCPUs (AMD EPYC).", "HSE06 single point with a core hole, in VASP, from a semilocal warm-up, 4 runs (144 atoms): 715 to 1,168 s each on 16 vCPUs (AMD EPYC).", "PBEsol single points without a core hole and with each, in VASP, from a semilocal warm-up, 3 runs (144 atoms): 152 to 480 s each on 16 vCPUs (AMD EPYC).", "PBEsol single point without a core hole, in VASP, from a semilocal warm-up (144 atoms): 74 s on 16 vCPUs (Intel Xeon)."]}